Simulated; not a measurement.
{"material": "amorphous SiO₂", "defect": "Ni in place of Si", "method": "These results are calculated by density functional theory, in the hybrid HSE06 unless a key names another functional. The film is modelled by 6 periodic cells, with no surface, which were chosen from 12 for a low energy, a wide gap and few dangling bonds. First the learned potential PET-MAD-S 1.6 quenched them from the melt at about 80 K/ps, with springs to keep hot anions from pairing. r²SCAN then aged each by keeping whichever of over 100 local disturbances lowered it, and r²SCAN+rVV10 relaxed it to zero stress. Plain r²SCAN then relaxed its atoms once more. Each site is a random Si atom of a cell. The film only relaxes about the defect, and isn't melted or annealed with it, so an impurity that was there during growth may be bonded otherwise. Our plane-wave PAW DFT code relaxed each charge at fixed volume and spin, first in r²SCAN (500 eV) from distorted starts and from the neighbouring charges' structures, and then in HSE06 (450 eV) from the best of those, at the k-point (¼, ¼, ¼), with Γ too for the band edges. Spin–orbit coupling and zero-point motion are left out. Charged cells have Kumagai and Oba's correction, and vertical levels that of Gake et al., both in our own code, with the film's dielectric constants from perturbation theory in r²SCAN, at Γ in one to three of its cells. A carrier that is trapped away from the defect gets a point charge of its own, even in a neutral cell. Where such a neutral has one pair and no spin, the defect's point charge is shifted by the dipole of the ions' moves. With a distant carrier the correction is rough, and can be off by more than the error stated below.", "known_error": "In our tests, mostly on vacancies, H and main-group guests in oxides and nitrides, a site's thermodynamic level in HSE06 moved by 0.05 eV in VASP at the same structures (root mean square), by 0.2 in a cell four times as large, and by 0.2 with 60% more starts, which moved a mean of six sites by 0.1. Most hardly moved, and a few by 1 eV or more. Those starts moved HSE06's vertical levels by 0.4 eV, and formation energies in both HSE06 and r²SCAN by 0.2, apart from two sites in Si₃N₄. Where we compared them, HSE06's gaps of such cells lay from about 1.5 eV under measured ones (SiO₂ and AlN) to about 1 over (Nb₂O₅), so whether a level near an edge is in a real film's gap isn't settled.", "check_against_measurements": "In HSE06, eleven vertical levels in amorphous oxides were 0.9 eV from measured absorption, photoemission and detrapping energies (root mean square), which misses our bar of 0.6, though an absorption also has the attraction that these leave out. The error in a change was 1.2 eV, against 2.1 for predicting none. HSE06's thermodynamic levels in two silicate glasses failed against redox potentials in melts: under 80% of pairs were in order, and changes were worse than predicting none. A melt compensates each charge and these cells don't, and the errors follow the defect's charge, by about 1 eV for each unit.", "warnings": ["Some of these results are doubtful; see the notes after them."], "definitions": "A level is the Fermi level at which two relaxed charges are equal in energy, whatever barrier lies between them. A vertical level keeps the atoms of its first charge, and has no attraction between electron and hole. Each method's edges are its own highest filled and lowest empty levels of the same cell with nothing added. They can be tail states, and they and the film's own traps can lie on the miscoordinated atoms that a fast quench leaves. U is the level at which a charge gains an electron less that at which it loses one. It is given only at sites where every carrier is on or beside the defect, and the spin on the Ni changes in both steps with no bond between anions made or broken, so its mean needn't be the difference of the mean levels. A carrier counts as spread if under about half of it lies in a sphere of 15 atoms' volume. So small a cell can't hold a shallow, hydrogen-like state. A state with no unpaired electron is spin-restricted. Each method has its own state of each charge, which is the lowest that it found before any correction, except that one with a spread carrier has to be 0.7 eV lower to count, and one with a carrier trapped elsewhere 0.5 eV. Charges that weren't tried can be lower, as the film itself can trap further carriers. A bond is any contact within 0.45 Å of the covalent radii's sum that no third atom bridges at over 80°. But two cations, or two anions, that have two N or O neighbours in common count as bonded only if they share a filled orbital near the gap. Formation energies have the Fermi level at the method's own valence edge, and exchange atoms with fcc Ni and Si. They leave out what the glass itself gained, where undoing the defect shows a gain. If the Ni held all the change, its formal valence would be the charge plus 4. An atom's spin or share is that in its Voronoi cell. Where a state lists contacts between the film's cations, two that have an N or O neighbour in common appear only if they share a filled orbital near the gap. A real bond can be missing from that list.", "charges_tried": ["+1", "0", "−1", "−2"], "charges_left_out_as_too_large_for_the_cell": ["−3"], "site": "4 of 6", "place_angstrom": [7.63, 7.13, 5.74], "bonds_of_the_Si_that_was_there_in_r2scan": "O at 1.60, O at 1.61, O at 1.62, O at 1.64 Å", "the_host_cells_atoms_by_number_of_bonds_in_r2scan": {"O": {"2": 72}, "Si": {"4": 36}}, "structure_before_relaxing_made_from_the_r2scan_host": {"lattice_angstrom": [[11.41, 0.223, 0.147], [0.223, 12.046, -0.093], [0.147, -0.094, 12.041]], "positions_angstrom": {"O1": [6.45, 6.72, 9.76], "O2": [2.23, 5.91, 9.3], "O3": [4.02, 2.93, 5.45], "O4": [10.4, 8.56, 7.47], "O5": [5.74, 7.65, 3.22], "O6": [7.11, 5.96, 4.76], "O7": [0.32, 7.21, 5.34], "O8": [8.82, 6.35, 10.98], "O9": [1.37, 2.46, 5.57], "O10": [2.19, 7.84, 0.59], "O11": [10.82, 7.59, 9.81], "O12": [8.54, 3.82, 3.38], "O13": [9.56, 9.75, 0.67], "O14": [0.62, 6.13, 2.06], "O15": [2.11, 3.49, 10.1], "O16": [2.99, 0.72, 0.73], "O17": [9.32, 1.79, 11.4], "O18": [7.53, 3.39, 10.34], "O19": [2.1, 5.39, -0.1], "O20": [8.38, 8.29, 9.2], "O21": [4.98, 0.57, 4.84], "O22": [0.73, 9.84, 1.33], "O23": [10.17, 10.09, 9.67], "O24": [11.16, 5.97, 7.54], "O25": [3.62, 11.52, 2.97], "O26": [10.0, 3.88, 6.52], "O27": [7.49, 8.54, 4.92], "O28": [10.43, 8.42, 2.69], "O29": [8.2, 3.86, 0.78], "O30": [3.13, 5.92, 2.19], "O31": [2.86, -0.24, 10.22], "O32": [2.95, 11.1, 7.57], "O33": [11.42, 5.29, 10.76], "O34": [10.65, 7.32, 0.34], "O35": [8.27, 2.16, 5.46], "O36": [7.47, 8.48, 11.68], "O37": [3.11, 10.21, 0.08], "O38": [9.35, 5.94, 2.15], "O39": [6.85, 1.59, 12.06], "O40": [8.44, 2.44, 8.03], "O41": [0.8, 11.22, 8.96], "O42": [5.89, 10.27, 3.75], "O43": [2.76, 7.3, 4.4], "O44": [5.35, 11.64, 11.32], "O45": [9.19, 6.81, 5.99], "O46": [11.1, 11.71, 11.49], "O47": [2.26, 4.69, 4.49], "O48": [6.73, 4.58, 8.16], "O49": [2.59, 4.38, 7.09], "O50": [1.54, 11.88, 5.49], "O51": [7.61, 9.15, 2.22], "O52": [5.39, 0.44, 1.81], "O53": [3.8, 2.08, 2.99], "O54": [6.28, 2.6, 3.87], "O55": [11.81, 1.99, 10.95], "O56": [10.29, 11.2, 2.79], "O57": [11.46, 3.49, 8.66], "O58": [3.84, 10.42, 5.31], "O59": [6.74, 5.4, 2.25], "O60": [1.11, 9.35, 10.81], "O61": [11.14, 1.33, 4.03], "O62": [2.44, 7.03, 6.97], "O63": [10.72, 1.42, 1.46], "O64": [1.68, 9.3, 5.96], "O65": [4.7, 5.42, 4.09], "O66": [1.8, 1.4, 8.53], "O67": [9.22, 4.8, 8.84], "O68": [4.54, 5.96, 8.07], "O69": [8.6, 1.27, 3.06], "O70": [7.46, 11.13, 0.4], "O71": [6.77, 7.05, 7.12], "O72": [10.57, 1.37, 6.57], "Si73": [7.89, 2.45, 3.93], "Si74": [8.23, 4.77, 2.11], "Si75": [3.82, 0.72, 2.11], "Si76": [6.12, 0.23, 0.39], "Si77": [1.97, 6.35, 1.17], "Si78": [8.0, 2.65, 11.69], "Si79": [2.95, 5.78, 7.85], "Si80": [3.76, 11.54, 11.54], "Si81": [0.41, 1.15, 5.37], "Si82": [2.25, 11.88, 8.77], "Si83": [7.95, 3.77, 8.85], "Si84": [1.83, 7.72, 5.65], "Si85": [2.46, 10.69, 6.08], "Si86": [10.61, 7.2, 6.61], "Si87": [1.05, 2.46, 9.49], "Si88": [10.56, 6.99, 1.92], "Si89": [4.66, 11.19, 4.19], "Si90": [10.52, 4.55, 7.9], "Si91": [2.54, 3.59, 5.66], "Si92": [7.95, 9.63, 0.71], "Si93": [9.93, 8.66, 9.0], "Si94": [10.43, 6.55, 10.97], "Si95": [10.15, 0.79, 2.86], "Si96": [11.5, 10.68, 10.33], "Si97": [10.6, 9.87, 1.92], "Si98": [6.05, 6.09, 3.54], "Si99": [10.74, 1.23, 11.89], "Si100": [1.75, 9.32, 0.18], "Si101": [3.17, 5.84, 3.8], "Si102": [6.7, 8.92, 3.54], "Si103": [7.73, 7.46, 10.43], "Si104": [1.66, 4.98, 10.49], "Si105": [4.8, 2.09, 4.31], "Si106": [9.32, 2.41, 6.65], "Si107": [6.13, 6.09, 8.27], "Ni108": [7.63, 7.13, 5.74]}}, "gap_in_hse06_ev": 7.47, "gap_in_r2scan_ev": 6.37, "levels": [{"charges": "+1/0", "above_valence_edge_in_hse06_ev": 1.29, "below_conduction_edge_in_hse06_ev": 6.18, "above_valence_edge_in_r2scan_ev": 0.02}, {"charges": "0/−1", "above_valence_edge_in_hse06_ev": 2.23, "below_conduction_edge_in_hse06_ev": 5.24, "above_valence_edge_in_r2scan_ev": 1.79}, {"charges": "−1/−2", "above_valence_edge_in_hse06_ev": 5.38, "below_conduction_edge_in_hse06_ev": 2.09, "above_valence_edge_in_r2scan_ev": 4.83}], "vertical_levels": [{"from_charge": "+1", "to_charge": "0", "above_valence_edge_in_hse06_ev": 2.51, "below_conduction_edge_in_hse06_ev": 4.96}, {"from_charge": "0", "to_charge": "+1", "above_valence_edge_in_hse06_ev": 0.2, "below_conduction_edge_in_hse06_ev": 7.28}, {"from_charge": "0", "to_charge": "−1", "above_valence_edge_in_hse06_ev": 6.88, "below_conduction_edge_in_hse06_ev": 0.59}, {"from_charge": "−1", "to_charge": "0", "above_valence_edge_in_hse06_ev": 1.19, "below_conduction_edge_in_hse06_ev": 6.28}, {"from_charge": "−1", "to_charge": "−2", "above_valence_edge_in_hse06_ev": 6.62, "below_conduction_edge_in_hse06_ev": 0.85}, {"from_charge": "−2", "to_charge": "−1", "above_valence_edge_in_hse06_ev": 4.14, "below_conduction_edge_in_hse06_ev": 3.33}], "states_in_hse06": [{"charge": "+1", "unpaired_electrons": 3, "carriers": "on or beside the defect", "lowest_of_the_charges_tried_at_fermi_levels": "below 1.29 eV", "formation_energy_in_r2scan_ev": 8.82, "correction_included_in_hse06_ev": 0.45, "bonds_of_the_added_Ni": "O at 1.68, O at 1.70, O at 1.89 Å", "new_bonds_between_anions": ["O6–O27 at 1.44 Å"], "atoms_with_most_spin": [{"atom": "Ni108", "spin": 1.98}, {"atom": "O71", "spin": 0.43, "from_the_added_atom_angstrom": 1.7, "bonds": "Si at 1.65, Ni at 1.68 Å"}, {"atom": "O45", "spin": 0.38, "from_the_added_atom_angstrom": 1.7, "bonds": "Si at 1.63, Ni at 1.70 Å"}], "other_minima": [{"uncorrected_energy_over_this_in_hse06_ev": 0.29, "unpaired_electrons": 3}, {"uncorrected_energy_over_this_in_hse06_ev": 0.87, "unpaired_electrons": 5}, {"uncorrected_energy_over_this_in_hse06_ev": 1.01, "unpaired_electrons": 3}, {"uncorrected_energy_over_this_in_hse06_ev": 1.08, "unpaired_electrons": 1}, {"uncorrected_energy_over_this_in_hse06_ev": 1.09, "unpaired_electrons": 5}, {"uncorrected_energy_over_this_in_hse06_ev": 1.22, "unpaired_electrons": 3}, {"uncorrected_energy_over_this_in_hse06_ev": 1.29, "unpaired_electrons": 1}], "unpaired_electrons_tried_in_either_method": [1, 3, 5], "starts": {"HSE06": 11, "r²SCAN": 26}, "largest_force_ev_per_angstrom": 0.029, "relaxed_positions_of_atoms_that_moved_over_0.15_angstrom": {"O1": [6.41, 6.6, 9.9], "O2": [2.01, 5.79, 9.34], "O5": [5.51, 7.92, 2.65], "O6": [7.01, 7.13, 4.46], "O7": [0.53, 7.35, 5.34], "O9": [1.51, 2.44, 5.49], "O11": [10.78, 7.46, 9.72], "O12": [8.5, 4.01, 3.53], "O13": [9.49, 9.93, 0.61], "O15": [1.97, 3.4, 10.26], "O16": [2.99, 0.67, 0.87], "O17": [9.13, 1.48, 11.9], "O18": [8.15, 3.41, 10.43], "O20": [8.35, 8.1, 9.02], "O21": [5.17, 0.58, 4.94], "O24": [11.25, 5.99, 7.41], "O25": [3.91, 11.43, 3.04], "O26": [10.12, 3.85, 6.41], "O27": [7.76, 8.18, 3.82], "O28": [10.32, 8.5, 2.62], "O29": [8.1, 3.81, 0.94], "O31": [2.5, -0.04, 10.39], "O32": [3.05, 11.27, 7.72], "O33": [11.36, 5.25, 10.97], "O36": [7.52, 8.59, 11.45], "O39": [6.62, 1.8, 11.8], "O40": [8.61, 2.43, 8.02], "O41": [0.76, 11.07, 8.83], "O42": [6.06, 10.2, 4.05], "O43": [2.96, 7.4, 4.52], "O44": [5.16, 11.79, 11.11], "O45": [9.41, 6.74, 5.72], "O47": [2.46, 4.75, 4.56], "O48": [6.62, 4.27, 8.53], "O51": [7.21, 9.77, 1.77], "O52": [5.51, 0.36, 1.59], "O53": [4.0, 1.99, 3.02], "O55": [11.43, 2.07, 10.89], "O57": [11.37, 3.65, 8.72], "O58": [3.99, 10.5, 5.48], "O59": [6.85, 5.64, 2.23], "O61": [11.3, 1.27, 4.03], "O62": [2.57, 6.92, 7.06], "O63": [10.97, 1.3, 1.46], "O64": [1.92, 9.3, 6.24], "O65": [4.89, 5.68, 4.07], "O66": [1.53, 1.42, 8.54], "O67": [9.11, 4.95, 8.52], "O68": [4.4, 5.65, 8.45], "O69": [8.81, 1.46, 3.02], "O70": [7.45, 11.34, -0.27], "O71": [6.5, 6.55, 7.25], "Si75": [4.0, 0.63, 2.13], "Si76": [6.04, 0.36, 0.06], "Si79": [2.86, 5.64, 7.98], "Si80": [3.61, 11.62, 11.55], "Si82": [2.11, 11.94, 8.82], "Si83": [8.1, 3.72, 8.88], "Si84": [2.03, 7.77, 5.8], "Si85": [2.61, 10.75, 6.25], "Si86": [10.76, 7.22, 6.49], "Si87": [0.85, 2.49, 9.53], "Si89": [4.84, 11.2, 4.35], "Si92": [7.9, 9.92, 0.32], "Si98": [5.98, 6.49, 3.24], "Si101": [3.28, 5.95, 3.87], "Si102": [6.57, 9.1, 3.03], "Si104": [1.57, 4.91, 10.62], "Si105": [4.95, 2.08, 4.34], "Si107": [5.97, 5.75, 8.59], "Ni108": [7.76, 6.73, 6.15]}}, {"charge": "0", "unpaired_electrons": 2, "carriers": "on or beside the defect", "lowest_of_the_charges_tried_at_fermi_levels": "above 1.29 eV and below 2.23 eV", "formation_energy_in_r2scan_ev": 8.84, "bonds_of_the_added_Ni": "O at 1.78, O at 1.80, O at 2.00 Å", "new_bonds_between_anions": ["O6–O27 at 1.45 Å"], "atoms_with_most_spin": [{"atom": "Ni108", "spin": 1.76}], "other_minima": [{"uncorrected_energy_over_this_in_hse06_ev": 0.14, "unpaired_electrons": 4}, {"uncorrected_energy_over_this_in_hse06_ev": 0.31, "unpaired_electrons": 2}, {"uncorrected_energy_over_this_in_hse06_ev": 0.4, "unpaired_electrons": 4}], "unpaired_electrons_tried_in_either_method": [0, 2, 4], "starts": {"HSE06": 6, "r²SCAN": 18}, "largest_force_ev_per_angstrom": 0.021, "relaxed_positions_of_atoms_that_moved_over_0.15_angstrom": {"O1": [6.41, 6.59, 9.85], "O2": [1.94, 5.76, 9.34], "O5": [5.46, 7.87, 2.66], "O6": [7.01, 7.16, 4.48], "O7": [0.6, 7.34, 5.34], "O9": [1.52, 2.4, 5.49], "O11": [10.81, 7.43, 9.73], "O12": [8.55, 3.98, 3.49], "O13": [9.43, 9.94, 0.63], "O15": [1.93, 3.37, 10.3], "O16": [2.99, 0.69, 0.88], "O17": [9.09, 1.48, 11.93], "O18": [8.17, 3.4, 10.4], "O20": [8.39, 8.04, 8.94], "O21": [5.22, 0.58, 4.89], "O23": [10.11, 9.91, 9.64], "O24": [11.27, 6.0, 7.37], "O25": [3.92, 11.45, 3.03], "O26": [10.15, 3.84, 6.4], "O27": [7.75, 8.16, 3.72], "O28": [10.3, 8.49, 2.62], "O29": [8.04, 3.81, 0.92], "O31": [2.47, -0.03, 10.4], "O32": [3.05, 11.3, 7.73], "O33": [11.33, 5.24, 11.03], "O34": [10.6, 7.48, 0.3], "O36": [7.54, 8.61, 11.34], "O38": [9.44, 5.92, 2.03], "O39": [6.6, 1.8, 11.75], "O40": [8.61, 2.44, 8.0], "O41": [0.74, 11.07, 8.83], "O42": [6.05, 10.18, 4.0], "O43": [3.02, 7.37, 4.57], "O44": [5.13, 11.79, 11.1], "O45": [9.44, 6.83, 5.62], "O46": [11.08, 11.65, 11.35], "O47": [2.47, 4.73, 4.57], "O48": [6.61, 4.27, 8.51], "O49": [2.57, 4.24, 7.15], "O51": [7.09, 9.72, 1.67], "O52": [5.51, 0.38, 1.57], "O53": [4.01, 2.0, 3.01], "O55": [11.37, 2.06, 10.87], "O57": [11.36, 3.68, 8.72], "O58": [4.02, 10.55, 5.49], "O59": [6.85, 5.63, 2.27], "O61": [11.31, 1.25, 4.03], "O62": [2.62, 6.89, 7.1], "O63": [10.95, 1.27, 1.45], "O64": [2.0, 9.28, 6.29], "O65": [4.9, 5.63, 4.07], "O66": [1.5, 1.43, 8.55], "O67": [9.12, 4.96, 8.5], "O68": [4.35, 5.53, 8.61], "O69": [8.8, 1.43, 3.02], "O70": [7.43, 11.35, -0.31], "O71": [6.27, 6.55, 7.17], "Si73": [8.03, 2.52, 3.94], "Si75": [4.01, 0.65, 2.12], "Si76": [6.02, 0.37, 0.03], "Si79": [2.86, 5.59, 8.02], "Si80": [3.59, 11.63, 11.56], "Si81": [0.55, 1.1, 5.37], "Si82": [2.09, 11.95, 8.82], "Si84": [2.08, 7.73, 5.85], "Si85": [2.63, 10.74, 6.26], "Si86": [10.74, 7.22, 6.41], "Si87": [0.81, 2.5, 9.53], "Si89": [4.86, 11.2, 4.33], "Si90": [10.53, 4.65, 7.75], "Si92": [7.86, 9.91, 0.27], "Si93": [9.95, 8.5, 8.88], "Si96": [11.46, 10.57, 10.23], "Si98": [6.0, 6.48, 3.3], "Si99": [10.64, 1.11, 11.94], "Si101": [3.3, 5.93, 3.89], "Si102": [6.53, 9.06, 2.98], "Si103": [7.73, 7.39, 10.29], "Si104": [1.54, 4.9, 10.65], "Si105": [4.97, 2.08, 4.34], "Si107": [5.93, 5.76, 8.5], "Ni108": [7.78, 6.95, 6.31]}}, {"charge": "−1", "unpaired_electrons": 3, "carriers": "on or beside the defect", "lowest_of_the_charges_tried_at_fermi_levels": "above 2.23 eV and below 5.38 eV", "formation_energy_in_r2scan_ev": 10.63, "correction_included_in_hse06_ev": 0.39, "bonds_of_the_added_Ni": "O at 1.80, O at 1.81, O at 1.81, O at 1.83 Å", "atoms_with_most_spin": [{"atom": "Ni108", "spin": 2.2}, {"atom": "O6", "spin": 0.2, "from_the_added_atom_angstrom": 1.8, "bonds": "Si at 1.58, Ni at 1.81 Å"}, {"atom": "O27", "spin": 0.18, "from_the_added_atom_angstrom": 1.8, "bonds": "Si at 1.59, Ni at 1.83 Å"}, {"atom": "O45", "spin": 0.17, "from_the_added_atom_angstrom": 1.8, "bonds": "Si at 1.56, Ni at 1.80 Å"}], "unpaired_electrons_tried_in_either_method": [1, 3], "starts": {"HSE06": 2, "r²SCAN": 14}, "largest_force_ev_per_angstrom": 0.049, "relaxed_positions_of_atoms_that_moved_over_0.15_angstrom": {"O17": [9.25, 1.67, 11.46], "O25": [3.52, 11.64, 2.97], "O27": [7.49, 8.78, 4.82], "O42": [5.72, 10.26, 3.53], "O45": [9.32, 6.71, 5.97], "O64": [1.81, 9.27, 6.06], "O68": [4.48, 5.76, 8.33], "O71": [6.5, 7.11, 7.24]}}, {"charge": "−2", "unpaired_electrons": 2, "carriers": "on or beside the defect", "lowest_of_the_charges_tried_at_fermi_levels": "above 5.38 eV", "formation_energy_in_r2scan_ev": 15.46, "correction_included_in_hse06_ev": 1.65, "bonds_of_the_added_Ni": "O at 1.92, O at 1.92, O at 1.94, O at 1.95 Å", "atoms_with_most_spin": [{"atom": "Ni108", "spin": 1.79}], "unpaired_electrons_tried_in_either_method": [0, 2], "starts": {"HSE06": 1, "r²SCAN": 14}, "largest_force_ev_per_angstrom": 0.02, "relaxed_positions_of_atoms_that_moved_over_0.15_angstrom": {"O1": [6.42, 6.62, 9.91], "O2": [1.99, 5.78, 9.33], "O6": [7.22, 5.82, 4.73], "O7": [0.6, 7.32, 5.39], "O13": [9.49, 9.89, 0.67], "O15": [1.99, 3.4, 10.28], "O17": [9.12, 1.48, 11.6], "O18": [7.74, 3.35, 10.34], "O20": [8.39, 8.14, 9.12], "O21": [5.12, 0.59, 4.66], "O25": [3.48, 11.72, 3.02], "O27": [7.49, 8.9, 4.76], "O31": [2.64, -0.13, 10.31], "O32": [3.06, 11.29, 7.64], "O33": [11.35, 5.24, 10.98], "O36": [7.49, 8.57, 11.53], "O39": [6.65, 1.67, 11.98], "O41": [0.81, 11.06, 8.86], "O42": [5.58, 10.19, 3.41], "O43": [3.03, 7.29, 4.56], "O44": [5.2, 11.71, 11.25], "O45": [9.45, 6.88, 5.65], "O51": [7.45, 9.21, 2.06], "O53": [3.89, 2.21, 2.94], "O55": [11.51, 2.06, 10.93], "O58": [3.94, 10.61, 5.36], "O62": [2.64, 6.92, 7.11], "O64": [2.01, 9.26, 6.21], "O65": [4.79, 5.31, 4.0], "O66": [1.58, 1.41, 8.58], "O67": [9.21, 4.9, 8.72], "O68": [4.41, 5.59, 8.55], "O70": [7.36, 11.2, 0.24], "O71": [6.28, 7.02, 7.28], "Si76": [6.01, 0.28, 0.31], "Si79": [2.92, 5.62, 8.0], "Si80": [3.63, 11.62, 11.58], "Si84": [2.09, 7.7, 5.81], "Si85": [2.59, 10.75, 6.18], "Si86": [10.71, 7.24, 6.45], "Si87": [0.88, 2.5, 9.54], "Si92": [7.87, 9.71, 0.61], "Si98": [6.19, 6.04, 3.59], "Si104": [1.56, 4.92, 10.61], "Si107": [5.98, 6.01, 8.41], "Ni108": [7.6, 7.3, 5.88]}}], "notes_on_the_results": {"warnings": ["HSE06 often shares a hole between two O in silica, as at five of our six sites of Al there, where spin resonance finds it on one."]}}